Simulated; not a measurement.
{"fragment": "IrI3", "formula": "IrI3", "face": "Ir(111)", "about": "Part of a network of reactions for the thermal atomic layer deposition of Ir on itself. The slab was cut from the crystal at rev-vdW-DF2's lattice (a = 3.859 Å), and is 11.1 Å thick, with its lowest 67% of atoms held. In rev-vdW-DF2's tests of this slab with Cl, CO and an adatom, a finer k-mesh than the energies' moved an energy of adsorption by up to 0.02 eV (1.0%), a wider cell (where the site was the same) by 0.05 eV (2.3%), and more held layers by 0.06 eV (2.9%), where the percentages are of those energies' mean size.", "method": "Plane-wave PAW DFT. rev-vdW-DF2 made the structures and vibrations, from starts that learned potentials proposed, and r²SCAN+rVV10, optB88-vdW and RPBE are single points on those structures. optB88-vdW is close kin to rev-vdW-DF2, so their agreement shows little, and RPBE has no dispersion, so it binds large fragments too weakly. A star marks what is adsorbed. Each fragment is alone in its cell on a clean face, where a film that grows is crowded and rough. Energies are electronic, with no zero-point energy unless they say so. The slab is Ir96, with its lowest 64 atoms held, in a cell of 1.03 nm² by 27.5 Å, with a dipole correction. Its k-mesh is 2×2 shifted for structures and 3×3 shifted for energies, which are extrapolated from a Gaussian smearing of 0.2 eV. Each energy had a search for lower electronic states. rev-vdW-DF2's also tested for a magnet, and the other methods have spin only where it found one. Free molecules and solids were relaxed in rev-vdW-DF2 too, in cells and meshes of their own, and each method has one cutoff for them and the slab. Atoms count as bonded within 1.22 times the sum of their covalent radii plus 0.1 Å, and hollows of different stacking aren't told apart. Wavenumbers are with the slab held still, so by the reduced mass the stretch of a bond to one of its atoms is too low, by up to about half where that atom is much the lighter.", "search": "The learned potential PET-MAD relaxed 112 starts, which were made by docking it at random sites. It then tried 64 changes to the lowest. Another learned potential relaxed 144 more starts. DFT relaxed 5 of the proposed structures.", "known_errors": ["Against 9 binding energies of H, O and small molecules on Ru, Rh and Ir, derived from measurements, the mean absolute error was 0.33 eV (29% of the mean size) in rev-vdW-DF2, 0.49 (43%) in r²SCAN+rVV10, 0.33 (29%) in optB88-vdW and 0.29 (25%) in RPBE. In rev-vdW-DF2, all of them were too strong. RPBE's error is mostly that of NH₃ and two alkanes, which it binds too weakly or not at all. In rev-vdW-DF2, 7 differences between them of over 0.2 eV (0.61 on average) were 25% off, and 100% had the right sign. So rev-vdW-DF2 missed our pass mark (0.2 eV and 25%, with differences under 50% off and 85% right in sign). Trends between faces are barely tested. No measured case had a halogen, a precursor or a large ligand, or was on Mo or a compound.", "In all 26 whole reactions that were checked against tabulated enthalpies (of metal halides, carbonyls and RuO₄), all four methods put the way from the gaseous precursor to the film too far uphill, by a mean 1.6 to 1.9 eV a molecule (47% to 57% of the mean size). Their spread doesn't show this error, and how it's shared among the steps is unknown.", "A random 75 early fragments were searched again, about three times as hard and from another seed. In rev-vdW-DF2 that found a state over 0.1 eV lower (3% of a mean formation energy) in 6 of them, by at most 0.8 eV. The larger ones among them had had about 50 to 65 starts on PET-MAD, where later ones have 112."], "first_starts_that_became_something_else_on_PET-MAD": {"IrI2* + I*": 42, "IrI* + 2 I*": 1}, "adsorption_energy_eV": {"reaction": "IrI3(g) → IrI3*", "unpaired_electrons_in_the_gas": 2, "rev-vdW-DF2": -6.18, "r²SCAN+rVV10": -6.66, "optB88-vdW": -6.01, "RPBE": -4.01, "range": "2.65 eV, 46% of their mean size (0.65 eV without RPBE)", "signs": "agree"}, "formation_energy_eV": {"reaction": "Ir(solid) + 3 HI(g) → IrI3* + 1.5 H2(g)", "rev-vdW-DF2": -4.19, "r²SCAN+rVV10": -4.69, "optB88-vdW": -4.29, "RPBE": -2.48, "range": "2.21 eV, 56% of their mean size (0.50 eV without RPBE)", "signs": "agree"}, "desorption": {"about": "Whole, by detailed balance with an ideal gas, assuming that every collision sticks with no barrier, on 15 sites a nm². It may react sooner. The adsorbate's atoms vibrate harmonically on a rigid slab, with imaginary modes and those under 50 cm⁻¹ raised to that, which understates the entropy of what is loosely bound.", "°C": [200, 300, 400], "rev-vdW-DF2_zero_point_change_on_adsorbing_eV": 0.02, "free_energy_of_adsorption_at_10_Pa_eV": {"rev-vdW-DF2": [-4.65, -4.35, -4.04], "r²SCAN+rVV10": [-5.13, -4.83, -4.53], "optB88-vdW": [-4.48, -4.18, -3.88], "RPBE": [-2.48, -2.17, -1.87]}, "log10_rate_constant_per_s": {"rev-vdW-DF2": [-46.0, -34.7, -26.8], "r²SCAN+rVV10": [-51.1, -39.0, -30.4], "optB88-vdW": [-44.2, -33.3, -25.6], "RPBE": [-22.9, -15.6, -10.6], "range": [28.2, 23.4, 19.8], "range_without_RPBE": [6.9, 5.7, 4.8]}}, "in_rev-vdW-DF2": {"bonded": "Ir to 3 Ir; I to 1 Ir (×3)", "bonds_to_the_slab_Å": {"Ir1–Ir(s)": [2.64, 2.64, 2.65], "I2–Ir(s)": [2.68], "I3–Ir(s)": [2.68], "I4–Ir(s)": [2.69]}, "own_bonds_Å": {"Ir1–I2": 2.63, "Ir1–I3": 2.63, "Ir1–I4": 2.65}, "bader_charge_e": 0.03, "bader_charges_e": {"Ir1": -0.07, "I2": 0.04, "I3": 0.04, "I4": 0.03}, "work_function_eV": {"clean": 5.75, "with_it": 5.01}, "d_band_centre_of_the_bonded_atoms_when_clean_eV": -2.13, "largest_move_of_a_slab_atom_Å": 0.09, "wavenumbers_cm-1": "22 25 29 48 49 107 108 111 124 134 141 148", "poses_and_their_eV_above_it_on_the_structures_mesh": [["Ir to 3 Ir; I to 1 Ir (×3)", 0.0], ["Ir to 3 Ir; I to 1 Ir (×3)", 0.19], ["Ir to 3 Ir; I to 2 Ir; I to 1 Ir (×2)", 0.22]], "structure_Å": "Ir1 0.00 0.00 2.10; I2 0.07 2.57 2.70; I3 -2.19 -1.34 2.70; I4 2.23 -1.29 2.71; Ir(s) 0.00 -1.59 -0.01; Ir(s) -1.40 0.81 0.00; Ir(s) 1.37 0.79 -0.01; Ir(s) -0.01 3.18 0.09; Ir(s) -2.76 -1.58 0.09; Ir(s) 2.74 -1.59 0.09"}, "run_times": ["a search for a fragment's poses with the learned potential PET-MAD (100 atoms): 463 s on 16 vCPUs (AMD EPYC).", "relaxations with a learned potential, and not DFT (100 atoms): 18 s on one shared H100.", "rev-vdW-DF2 relaxation of a slab, 6 runs (96 to 100 atoms): 58 to 336 s each on 16 vCPUs (AMD EPYC).", "rev-vdW-DF2 single point on a slab, with a search for lower electronic states, 3 runs (96 to 100 atoms): 30 to 664 s each on 16 vCPUs (AMD EPYC).", "r²SCAN+rVV10 single point on a slab, with a search for lower electronic states, 2 runs (96 to 100 atoms): 206 to 330 s each on 16 vCPUs (AMD EPYC).", "optB88-vdW single point on a slab, with a search for lower electronic states, 2 runs (96 to 100 atoms): 52 to 103 s each on 16 vCPUs (AMD EPYC).", "RPBE single point on a slab, with a search for lower electronic states, 2 runs (96 to 100 atoms): 39 to 84 s each on 16 vCPUs (AMD EPYC).", "rev-vdW-DF2 force constants of an adsorbate by finite differences in the DFT code (100 atoms): 943 s on 16 vCPUs (AMD EPYC)."]}